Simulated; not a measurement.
{"formula": "Ba2Ru3O8", "space_group": "C2/m", "property": "electric field gradients and quadrupole couplings", "method": {"name": "r²SCAN", "program": "dft", "known_error": "In our tests on 74 crystals, none a known magnet or with a U, 83 quadrupole couplings lay typically 10% from the measured ones, but small ones can be far off, and in four salts with nearly degenerate d orbitals Fe's Mössbauer splittings were mostly 1.6 to 3 times too large."}, "notes": ["The gradients are for atoms at rest. Vzz is the tensor's principal value of largest size. A coupling is the size of eQVzz/h, for the isotope's tabulated quadrupole moment Q (Stone, IAEA, INDC(NDS)-0833, 2021). A site's number counts its element's sites in the structure's order.", "The remaining notes are on the crystal's structure and ground state.", "r²SCAN can choose the wrong magnetic order, or give one to a crystal that really has none."], "caution": "The crystal's structure or ground state is in some doubt; see the notes after the results.", "structure": {"cell": {"a": 12.1, "b": 6.38, "c": 5.374, "beta": 110.41}, "sites": [["Ba", "4i", 0.2828, 0, 0.822], ["Ru", "2a", 0, 0, 0], ["Ru", "4h", 0, 0.2553, 0.5], ["O", "4i", 0.0884, 0, 0.3999], ["O", "4i", 0.402, 0, 0.5134], ["O", "8j", 0.0894, 0.2137, 0.8784]], "relaxed_in": "r²SCAN", "starting_structure": "a calculated one from the Alexandria database"}, "values": {"sites": {"Ba": {"Vzz_1e21_V_per_m2": -14.1, "asymmetry": 0.62, "isotope": "137Ba", "quadrupole_coupling_size_MHz": 80.3, "highest_NQR_line_MHz": 42.6}, "Ru1": {"Vzz_1e21_V_per_m2": 14.3, "asymmetry": 0.48, "isotope": "101Ru", "quadrupole_coupling_size_MHz": 159, "highest_NQR_line_MHz": 45.7}, "Ru2": {"Vzz_1e21_V_per_m2": 8.9, "asymmetry": 0.15, "isotope": "101Ru", "quadrupole_coupling_size_MHz": 99.0, "highest_NQR_line_MHz": 29.6}, "O1": {"Vzz_1e21_V_per_m2": -3.76, "asymmetry": 0.2, "Vzz_axis": "at 65° to its shortest bond (to Ru)", "isotope": "17O", "quadrupole_coupling_size_MHz": 2.33, "highest_NQR_line_MHz": 0.692}, "O2": {"Vzz_1e21_V_per_m2": 5.6, "asymmetry": 0.35, "Vzz_axis": "along b", "isotope": "17O", "quadrupole_coupling_size_MHz": 3.47, "highest_NQR_line_MHz": 1.02}, "O3": {"Vzz_1e21_V_per_m2": 4.82, "asymmetry": 0.69, "isotope": "17O", "quadrupole_coupling_size_MHz": 2.98, "highest_NQR_line_MHz": 0.831}}}, "ground_state": {"method": "r²SCAN", "program": "dft", "energy_above_hull_meV_per_atom": 67, "magnetic_order": "antiferromagnetic"}, "notes_on_the_results": {"notes": ["By Löwdin's projections, O1's p orbital along the axis of Vzz holds 1.69 electrons, and the two across it 1.62 each on average; O2's p orbital along the axis of Vzz holds 1.54 electrons, and the two across it 1.67 each on average; O3's p orbital along the axis of Vzz holds 1.57 electrons, and the two across it 1.67 each on average. These counts move charge from anions to cations, so they compare only between sites with like neighbours, and to about 0.03 electron. In our tests an imbalance of under 0.2 electron followed the gradient poorly.", "The gradients are those of the magnetic state, whose order, uneven filling of the orbitals or slight distortion can give a site a gradient or an asymmetry that the structure's symmetry forbids. Where it makes a site's atoms differ, the largest is given. Vzz runs from +4.35 to +4.82 at O3. An NQR line leaves out the hyperfine field of that order, which would split it.", "The remaining notes are on the crystal's structure and ground state.", "In its magnetic order, a distortion strains the crystal by up to 0.4% and shifts atoms by up to 0.03 Å, which is averaged out in the structure that is given.", "Without a U, the gap in r²SCAN of a compound with moments on an open d shell can be several times too narrow.", "The ground state leaves out spin–orbit coupling, which is strong on Ru, and can change or remove the moments, and with them the order and any gap."]}, "run_times": {"this_property": ["r²SCAN single point with electric field gradients (26 atoms, 105 k-points, spin-polarised): 46 s on 16 vCPUs (AMD EPYC).", "r²SCAN single point (26 atoms, 105 k-points, spin-polarised): 58 s on 16 vCPUs (AMD EPYC).", "Together these used 28 vCPU-minutes."]}}